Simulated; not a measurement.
{"formula": "ScInSe2", "space_group": "R3m", "property": "point defect", "of": {"defect": "Se vacancy", "site": ["Se", "3a", 0, 0, 0.6007]}, "method": {"name": "HSE06 supercell at one k-point, with the atoms held where r²SCAN+rVV10 left them after a search in PBEsol, and corrected for its size", "program": "VASP 6.6.1, with our DFT code for the band gap and the permittivities, and pydefect 0.10.1 for the correction", "known_error": "Seven anion vacancies' levels were 0.5 eV from measured ones on average; those tests had no host whose gap r²SCAN closes."}, "caution": "Some of these results are doubtful; see the notes after them.", "structure": {"cell": {"a": 3.869, "c": 23.192}, "sites": [["Sc", "3a", 0, 0, 0], ["In", "3a", 0, 0, 0.168], ["Se", "3a", 0, 0, 0.3999], ["Se", "3a", 0, 0, 0.6007]], "relaxed_in": "r²SCAN+rVV10", "starting_structure": "a calculated one from the Alexandria database"}, "values": {"host_band_gap_eV": 0.4, "further_charges_may_be_stable": true}, "ground_state": {"method": "r²SCAN+rVV10", "program": "our DFT code", "energy_above_hull_meV_per_atom": 46, "magnetic_order": "none"}, "notes_on_the_results": {"notes": ["Charges from +2 to 0 were calculated, in a supercell of 48 atoms whose images lie 11.2 Å apart. There, at one mean-value k-point, away from Γ, VASP relaxed seven defect structures with PBEsol, and then, with r²SCAN+rVV10, the best at each charge that the defect held. A relaxation stops, often at its first step in the second functional, once it is predicted to gain under 4 meV more in the first or 8 meV in the second, and that gain is counted. One that runs out of steps may have up to 50 meV left. The size correction (after Kumagai and Oba) uses a static permittivity of 31 to 83 by axis. That permittivity may not be converged. Of two sites it is on the one that is lowest at a charge of +2, by 0.02 eV in PBEsol. Its other charges were started only there, and on another site its levels may differ.", "VASP then ran HSE06 on two of the defect's structures and on the perfect cell, with the atoms held. Those are the states that were stable in r²SCAN or might become so, and the hybrid hasn't tested any other charge. The valence-band top is the perfect cell's highest level, moved by r²SCAN's step from its k-point to the true top, and the gap of 0.4 eV is HSE06's by our DFT code.", "A carrier is widely spread in the hybrid. In so small a cell its exchange with itself and the size correction then make its level too deep, so that isn't settled.", "As the Fermi level rises through the gap, the defect's charge goes from +2 to +1, then 0. (+2/+1) isn't settled, and came out 0.24 eV above the valence-band top and 0.15 eV below the conduction-band bottom. (+1/0) isn't settled: at a charge of 0, a further electron may well be held like the one before it, but this method can't show by how much. It isn't known whether the defect can turn negative.", "Counting from the valence-band top, the study from r²SCAN+rVV10's energies, in the same gap, has (+2/+1) shallow, about 0.011 eV from the conduction-band bottom by a hydrogen-like model; (+1/0) shallow, under 0.01 eV from the conduction-band bottom by a hydrogen-like model.", "At a charge of +2, its 3 nearest Sc (at first 2.71 Å away) move about 0.3 Å outwards, and its 3 nearest In (at first 3.21 Å away) move about 0.1 Å outwards. At a charge of +1, with one unpaired electron, its 3 nearest Sc (at first 2.71 Å away) move about 0.35 Å outwards, and its 3 nearest In (at first 3.21 Å away) move about 0.05 Å outwards.", "At a charge of +1 a carrier has a wide orbital, which in so small a cell gains up to 0.11 eV too much by exchange with itself, so it may be bound that much less.", "That near the valence-band top, and at so high a charge, (+2/+1) may not lie in the gap at all, given the error of the correction for the cell's size.", "The study in r²SCAN has these doubts, which the hybrid hasn't tested. With the Fermi level at the conduction-band bottom, In on Se's site and a distant vacancy of In together cost 2.2 eV less, so there this vacancy may turn into such a pair.", "The remaining notes are on the crystal's structure and ground state.", "Another structure of this formula, one built by analogy with a form of TlScSe₂, in space group R-3m, lies 10 meV per atom below the crystal.", "In r²SCAN+rVV10, a gap as narrow as this crystal's is often half the real one, or less."]}, "run_times": {"this_property": ["Our DFT code, r²SCAN single point, 3 runs (4 atoms): from 7 s (100 k-points) to 36 s (2,646 k-points) on 4 vCPUs (AMD EPYC), summing to 52 s.", "Our DFT code, r²SCAN single point with band energies, 3 runs (4 atoms, 256 k-points): from 11 s (bands at 19 k-points) to 20 s (bands at 151 k-points) on 4 vCPUs (AMD EPYC), summing to 43 s.", "Our DFT code, HSE06 single point with band energies (4 atoms, 196 k-points, bands at 2 k-points): 53 s on 16 vCPUs (AMD EPYC).", "Our DFT code, r²SCAN single point with band energies (4 atoms, 256 k-points, bands at 4 k-points): 7 s on 4 vCPUs (AMD EPYC).", "Our DFT code, r²SCAN DFPT Γ-point phonons, permittivity and Born charges with their ground state (4 atoms, 256 k-points, 500-point k-mesh for the density and further k-points of its own for the field's response): 35 s on 16 vCPUs (AMD EPYC).", "Our DFT code, r²SCAN DFPT Γ-point phonons with their ground state (4 atoms, 1,323 k-points): 27 s on 16 vCPUs (AMD EPYC).", "pydefect, finite-size charge corrections, 7 runs: 2 to 3 s each on 4 vCPUs, summing to 15 s.", "Its runs, timed or not, include those on the perfect crystal, and the semilocal search for the defect's structures."]}}